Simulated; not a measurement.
{"formula": "K7Ag3O8", "space_group": "P1", "property": "refractive index and optical absorption", "method": {"name": "r²SCAN by independent particles, moved to HSE06's gap, without excitons, local fields, phonons or spin–orbit coupling", "program": "dft", "known_error": "In our tests on 54 crystals with direct gaps over 1.2 eV, it missed the refractive index measured below the gap by 3% on average, while Abbe numbers were about a quarter too high, and absorption near the edge was often only half the measured."}, "notes": ["If this gap lies between the filled and the empty d levels of Ag, excitations within that shell can absorb light far below it.", "The onsets share the error of HSE06's gap. In our one test on a compound with trivalent Cu, Ag or Au, the mixed-valent AgO, HSE06's gap was a few tenths of an eV narrower than the measured one, though it often overstates other metals' gaps between d levels.", "The remaining notes are on the crystal's structure and ground state.", "In our tests on oxides and fluorides of Cu or Ag that is beyond divalent, the gap in r²SCAN was typically 45 to 65% narrower than HSE06's, which may itself be too wide."], "caution": "The crystal's structure or ground state is in some doubt; see the notes after the results.", "structure": {"cell": {"a": 6.261, "b": 6.854, "c": 8.751, "alpha": 70.8, "beta": 73, "gamma": 88.18}, "sites": [["K", "1a", 0, 0, 0], ["K", "1a", 0.0158, 0.0366, 0.5741], ["K", "1a", 0.2075, 0.3104, 0.1587], ["K", "1a", 0.5269, 0.7653, 0.6764], ["K", "1a", 0.5481, 0.7897, 0.2323], ["K", "1a", 0.64, 0.2423, 0.3322], ["K", "1a", 0.8849, 0.5588, 0.9108], ["Ag", "1a", 0.0243, 0.6548, 0.3789], ["Ag", "1a", 0.2724, 0.4043, 0.6209], ["Ag", "1a", 0.5257, 0.1551, 0.8581], ["O", "1a", 0.1551, 0.6864, 0.5642], ["O", "1a", 0.2352, 0.4137, 0.4005], ["O", "1a", 0.3082, 0.3916, 0.8427], ["O", "1a", 0.3926, 0.1235, 0.6744], ["O", "1a", 0.6216, 0.2058, 0.0392], ["O", "1a", 0.7006, 0.9093, 0.8696], ["O", "1a", 0.8626, 0.911, 0.358], ["O", "1a", 0.9196, 0.5921, 0.2059]], "relaxed_in": "r²SCAN", "starting_structure": "a guess, made by putting other elements into another crystal's structure, and relaxing or resizing it with learned potentials"}, "values": {"refractive_index_at_long_wavelengths": 1.94, "electronic_permittivity": 3.76, "refractive_index_at_589_nm": 2.06, "refractive_index_at_589_nm_by_polarisation": {"at 46° from a": 1.68, "at 27° from b": 2.12, "at 44° from a": 2.33}, "birefringence_at_long_wavelengths": 0.489, "birefringence_at_589_nm": 0.652, "abbe_number": null, "onset_of_direct_absorption_at_1_per_μm_eV": 2.87, "onset_above_band_gap_eV": 0.16, "onset_of_direct_absorption_at_10_per_μm_eV": 2.99, "direct_absorption_at_589_nm_per_μm": 0, "efficiency_of_an_ideal_solar_cell_0.5_μm_thick_by_direct_absorption_percent": 6.6}, "ground_state": {"method": "r²SCAN", "program": "dft", "energy_above_hull_meV_per_atom": 0, "magnetic_order": "none"}, "notes_on_the_results": {"notes": ["Every transition is moved up by 1.25 eV, which makes the least direct gap 2.73 eV, as in HSE06. The band gap in HSE06 is 2.71 eV, and without phonons nothing is absorbed between the two.", "The transition across r²SCAN's least direct gap, at Γ, is forbidden or nearly so: its Kane energy 2|p|²/m is under 0.01 eV. The first transition at that point whose mean Kane energy is 1 eV or more lies 1.68 eV higher.", "Some polarisation reaches 1 per μm at 2.77 eV, and at 3.02 eV all of them do, a spread of 0.25 eV. The first polarisation lies at 40° from b and the last at 47° from a, 74° apart. In between, the strongest absorption falls back to 0.87 per μm, at 2.83 eV.", "Up to 10 eV, the mean ε₂, smoothed by 0.1 eV, has 5 peaks, of which the lowest in energy and the most prominent are 2.0 at 3.2 eV, 8.1 at 4.6 eV, 9.7 at 4.9 eV and 2.3 at 7.3 eV.", "The mean index rises by 0.1351 from 656 to 486 nm, for an Abbe number of 7.9, which doesn't count, since the crystal absorbs at or near those wavelengths.", "Sunlight (AM1.5G) offers 3.9 mA/cm² above the band gap of 2.71 eV, of which a film 500 nm thick on a mirror, with no reflection at its front, absorbs 3.0. With only the radiative loss of a perfect absorber with that gap, a film's efficiency would be 6.6%.", "In hindsight, the test on AgO probably shows no error of HSE06's.", "The remaining notes are on the crystal's structure and ground state.", "The crystal's relaxation moved far from the starting structure."]}, "run_times": {"this_property": ["HSE06 single point with band energies (18 atoms, 48 k-points, bands at 4 k-points): 47 s on 32 vCPUs (Intel Xeon).", "r²SCAN single point with independent-particle optics (18 atoms, 48 k-points, 151 bands, k·p interpolation between the k-points): 2.8 min on 4 vCPUs (Intel Xeon).", "r²SCAN single point with independent-particle optics (18 atoms, 48 k-points, 1 k-point for the optics, 25 empty bands): 36 s on 16 vCPUs (Intel Xeon).", "Together these used 46 vCPU-minutes."]}}